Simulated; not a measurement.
{"film": "amorphous Si₂N₂O", "guest": "Os", "method": "Plane-wave PAW DFT in our DFT code, at Γ, in fixed periodic cells with one added atom of the guest. Many starts were proposed by a learned potential, and r²SCAN found every structure here, with a cutoff of 330 eV, coarse grids and a held total spin. Energies are single points at those structures, with a free spin and the program's search for lower electronic states, in r²SCAN, r²SCAN+rVV10 and PBEsol at 570 eV, and in HSE06 and DD-PBE0 at 510 eV. (The cutoffs are smooth, and the program's warnings quote their upper ends, 10% higher.) Another method may prefer another site, spin or path than r²SCAN's. DD-PBE0 is PBE0 with 1/ε∞ of exact exchange, here 0.3. A full shell with a wide gap was tested for a magnetic state only in r²SCAN. There is no spin–orbit coupling, and no thermal or zero-point term. A cell's highest filled and lowest empty Kohn–Sham levels are given where they lie at the guest, shifted for its images, which can put them outside the gap.", "cells": "The film is modelled by 6 periodic cells, with no surface, which were chosen from 32 for a low energy, a wide gap and few dangling bonds. First the learned potential PET-MAD-S 1.6 quenched 1 from the melt at a median rate of about 60 K/ps, with springs to keep hot anions from pairing; learned NEP potentials quenched 5 from the melt at a median rate of about 4 K/ps and a chosen density, with springs against gas molecules, and the learned PET-MAD-S 1.6 annealed those. r²SCAN, in an earlier build of our DFT code, then aged each by keeping whichever of over 100 local disturbances lowered it, and r²SCAN+rVV10 relaxed it to zero stress. This record uses 3 of them.", "check_against_measurements": "We found no measured energy of solution or charge level to check these against. Ten ions' bonds in silica, two silicate glasses and As₂Se₃ were a mean of 3.7% from those in X-ray absorption, and mostly too long, which missed our mark of 3%. The measured ions have compensating charges nearby, which these lack, and six are in a glass of another composition.", "known_errors": "Cells scatter by a median 0.14 eV, and in 10 trials another seed's first search moved the stablest energy by a mean of 0.15 eV (each about 6% of a typical one), and at worst by 0.65 eV. In cells four times as large, 9 energies at charge +1 moved by a mean of 0.02 eV (about 1%), 16 at +2 by 0.10 eV (2%), and 10 at higher charges by 0.25 eV (5%), and at worst by 0.53 eV. About a tenth of charged sites have a potential that is centred away from the guest, and can be further off. VASP's r²SCAN, at the same structures, differed from 21 energies of solution by a mean of 0.04 eV (1.5%). A search twice as hard found a site over 0.1 eV lower for 16 of 81 charges, and ended that much higher for 3. Real films have rarer and deeper sites, and other defects, than a few small cells do, and their density may differ.", "film_alone": {"atoms_in_a_cell": {"N": 44, "O": 22, "Si": 44}, "density_g_per_cm3": 2.84, "r²SCAN_permittivity_at_Γ_as_a_median_of_three_cells": {"static": 6.3, "optical": 3.3}, "gap_at_Γ_eV": {"r²SCAN": 3.74, "r²SCAN+rVV10": 3.68, "PBEsol": 3.19, "HSE06": 4.68, "DD-PBE0": 5.89}, "flaws_summed_over_these_cells": {"O with 3 bonds": 1, "Si with 5 bonds": 1, "N with 4 bonds": 1, "N with 2 bonds": 1}}, "definitions": "An energy of solution is that of moving one atom from its own crystal (hcp Os, relaxed in each semilocal method on a dense mesh), or from the vacuum, to the lowest site found in a cell. Any electrons go to or from the middle of that method's gap. A real contact sets another Fermi level, and each eV higher adds the charge × 1 eV, so a negative energy needn't mean that the metal dissolves. A charge is the whole cell's, and needn't be the guest's oxidation state. Its images are corrected by Kumagai and Oba's scheme. Charges from −1 to +3 were tried. A learned potential relaxed over 100 starts in a cell, in its voids and its bonds, and at each charge r²SCAN relaxed the lowest few and some others. The guest replaces no atom, so a slow reaction with the film could end lower. A charge has values only if r²SCAN leaves no loose electron, hole or spin in the film in at least half of the cells, though the film's own bonds may take up or give a pair of electrons. A level under 0 or over the gap lies in a band. Two of the film's atoms count as bonded up to 0.33 Å over their covalent radii's sum, unless both are Si, Ge, B or P and they share two or more N, O or C neighbours. A bond is listed as broken or made only if their distance also changes by over 0.5 Å, and a metal's contacts with metals, Si or Ge aren't listed.", "stablest_charge_at_mid-gap": {"r²SCAN": "−1", "r²SCAN+rVV10": "−1", "PBEsol": "−1", "HSE06": "0", "DD-PBE0": "0"}, "its_mean_energy_of_solution_eV": {"from_its_crystal": {"r²SCAN": 3.48, "r²SCAN+rVV10": 3.49, "PBEsol": 3.65}, "from_the_free_atom": {"r²SCAN": -4.61, "r²SCAN+rVV10": -5.07, "PBEsol": -5.82, "HSE06": -3.97, "DD-PBE0": -3.85}}, "references'_moments_μB": {"the_free_atom": 4.0}, "mean_charge_levels_over_the_valence_edge_eV": {"r²SCAN": {"+3/+2": -0.82, "+2/+1": 0.45, "+1/0": 0.64, "0/−1": 1.76}, "r²SCAN+rVV10": {"+3/+2": -0.82, "+2/+1": 0.48, "+1/0": 0.65, "0/−1": 1.75}, "PBEsol": {"+3/+2": -1.02, "+2/0": 0.59, "0/−1": 1.54}, "HSE06": {"+3/+2": -0.29, "+2/+1": 1.22, "+1/0": 1.28, "0/−1": 2.46}, "DD-PBE0": {"+3/+2": 0.34, "+2/+1": 1.83, "+1/0": 1.94, "0/−1": 3.13}}, "methods_agree_on": {"the_stablest_charge": false, "the_sign_from_its_crystal": true, "the_sign_from_the_free_atom": true}, "by_charge": {"−1": {"mean_from_its_crystal_eV": {"r²SCAN": 3.48, "r²SCAN+rVV10": 3.49, "PBEsol": 3.65}, "mean_from_the_free_atom_eV": {"r²SCAN": -4.61, "r²SCAN+rVV10": -5.07, "PBEsol": -5.82, "HSE06": -3.84, "DD-PBE0": -3.66}, "r²SCAN_lowest_sites": {"cell 1": {"from_its_crystal_eV": 3.52, "charge_correction_in_that_eV": 0.27, "film's_bonds_changed": {"broken": {"Si–N": 2}}, "neighbours_Å": "N 1.98, N 2.20, Si 2.22, Si 2.42", "guest's_Bader_charge_e": -0.36, "cell's_moment_μB": 1.0, "guest's_Hirshfeld_moment_μB": 0.71, "highest_filled_level": {"over_the_film's_valence_edge_eV": 1.94, "share_on_the_guest": 0.52}, "lowest_empty_level": {"over_the_film's_valence_edge_eV": 3.44, "share_on_the_guest": 0.59}, "atoms_within_3.6_Å_of_the_guest_xyz": "N 1.63 1.13 0.16; N -2.02 -0.03 0.85; Si -1.16 1.42 -1.24; Si 1.43 -0.22 -1.95; N 1.29 -1.83 1.75; O -0.22 0.34 2.82; N 0.01 2.65 -1.39; Si -1.69 -0.37 2.48; Si 1.33 2.81 -0.28; O -1.69 0.58 -2.58; Si 2.92 0.62 1.15; Si 1.12 -0.58 2.99; O 2.17 -1.71 -1.92; Si -3.15 1.20 0.67; N -2.56 2.31 -0.56; N -1.36 -2.04 2.58"}, "cell 2": {"from_its_crystal_eV": 4.5, "charge_correction_in_that_eV": 0.23, "film's_bonds_changed": {"broken": {"Si–N": 1, "Si–O": 2}}, "neighbours_Å": "O 1.93, N 2.04, Si 2.24, Si 2.25", "guest's_Bader_charge_e": -0.86, "cell's_moment_μB": 1.0, "guest's_Hirshfeld_moment_μB": 0.67, "highest_filled_level": {"over_the_film's_valence_edge_eV": 1.55, "share_on_the_guest": 0.47}, "lowest_empty_level": {"over_the_film's_valence_edge_eV": 3.02, "share_on_the_guest": 0.55}, "atoms_within_3.6_Å_of_the_guest_xyz": "O -1.51 -1.19 -0.17; N 1.37 1.51 0.16; Si 1.81 -1.33 -0.02; Si 1.48 0.95 -1.40; Si -0.40 -2.02 -1.15; O -1.17 2.48 -1.03; N 1.41 -2.22 -1.46; N -2.07 1.86 1.61; N 2.15 -1.86 1.58; Si 2.29 2.06 1.41; O 1.36 1.68 2.69; N 0.98 1.85 -2.74; O -0.45 -3.44 -0.25; Si -0.65 2.35 -2.60; N -1.25 -1.94 -2.73"}, "cell 3": {"from_its_crystal_eV": 2.42, "charge_correction_in_that_eV": 0.34, "film's_bonds_changed": {"broken": {"Si–N": 4, "Si–O": 2}, "made": {"Si–N": 3, "Si–O": 1}}, "neighbours_Å": "N 1.92, N 2.10, Si 2.27, O 2.29, Si 2.29", "guest's_Bader_charge_e": -0.65, "cell's_moment_μB": 1.0, "guest's_Hirshfeld_moment_μB": 0.58, "highest_filled_level": {"over_the_film's_valence_edge_eV": 1.44, "share_on_the_guest": 0.65}, "lowest_empty_level": {"over_the_film's_valence_edge_eV": 2.62, "share_on_the_guest": 0.49}, "atoms_within_3.6_Å_of_the_guest_xyz": "N 1.81 0.57 -0.31; N -1.27 -1.64 0.34; Si -1.48 1.67 0.42; O 0.61 -1.11 -1.91; Si -0.26 0.45 2.23; Si 1.34 1.27 -1.82; Si -0.19 -2.35 1.43; N -1.92 0.91 1.91; N 0.31 -1.22 2.69; Si 0.98 -2.53 -1.32; Si -1.83 -2.15 -1.14; Si 2.65 1.20 1.00; N 1.12 -2.84 0.36; O -0.67 3.09 0.74; O 0.95 2.80 -1.36; N 0.21 1.03 -3.11; N -1.98 -1.18 -2.57; Si 0.79 3.40 0.11"}}}, "0": {"mean_from_its_crystal_eV": {"r²SCAN": 3.59, "r²SCAN+rVV10": 3.58, "PBEsol": 3.69}, "mean_from_the_free_atom_eV": {"r²SCAN": -4.49, "r²SCAN+rVV10": -4.98, "PBEsol": -5.77, "HSE06": -3.97, "DD-PBE0": -3.85}, "r²SCAN_lowest_sites": {"cell 1": {"from_its_crystal_eV": 3.77, "film's_bonds_changed": {"broken": {"Si–N": 2}}, "neighbours_Å": "N 1.89, N 2.09, Si 2.23, Si 2.53", "guest's_Bader_charge_e": -0.05, "cell's_moment_μB": 0.0, "highest_filled_level": {"over_the_film's_valence_edge_eV": 0.62, "share_on_the_guest": 0.63}, "lowest_empty_level": {"over_the_film's_valence_edge_eV": 1.86, "share_on_the_guest": 0.54}, "atoms_within_3.6_Å_of_the_guest_xyz": "N 1.59 1.00 0.12; N -1.93 -0.05 0.78; Si -1.15 1.39 -1.31; Si 1.46 -0.25 -2.05; O -0.18 0.28 2.74; N 1.32 -1.88 1.69; N 0.06 2.58 -1.49; Si -1.65 -0.43 2.44; O -1.65 0.46 -2.59; Si 1.38 2.77 -0.39; Si 2.96 0.53 1.12; Si 1.15 -0.65 2.94; O 2.16 -1.73 -1.91; Si -3.12 1.17 0.61; N -2.53 2.27 -0.63; N -1.34 -2.09 2.50"}, "cell 2": {"from_its_crystal_eV": 4.35, "film's_bonds_changed": {"broken": {"Si–N": 1}}, "neighbours_Å": "N 2.03, Si 2.20, N 2.32, O 2.53, O 2.68", "guest's_Bader_charge_e": -0.14, "cell's_moment_μB": 2.0, "guest's_Hirshfeld_moment_μB": 1.62, "highest_filled_level": {"over_the_film's_valence_edge_eV": 1.23, "share_on_the_guest": 0.73}, "lowest_empty_level": {"over_the_film's_valence_edge_eV": 2.9, "share_on_the_guest": 0.68}, "atoms_within_3.6_Å_of_the_guest_xyz": "N 1.15 -1.37 0.95; Si 1.93 0.45 -0.96; N -1.19 0.97 -1.74; O -0.92 -1.86 -1.44; O -1.53 1.16 1.87; Si 0.02 -2.12 1.93; Si -1.70 -0.68 -2.27; O -1.31 -1.32 2.50; N 2.48 1.92 -0.08; N 1.55 0.76 -2.67; O 0.37 3.02 0.96; Si 0.12 1.76 -2.70; N 3.16 -0.77 -0.71; Si 2.66 -2.01 0.39; Si -0.90 2.69 1.89; Si -1.60 -3.03 -0.54; Si 1.32 3.20 -0.34; N -0.81 -3.30 0.95; Si -2.98 1.27 -1.47; Si -1.93 0.07 3.03"}, "cell 3": {"from_its_crystal_eV": 2.66, "film's_bonds_changed": {"broken": {"Si–N": 4, "Si–O": 2}, "made": {"Si–N": 3, "Si–O": 1}}, "neighbours_Å": "N 1.87, N 1.99, Si 2.27, Si 2.30, O 2.37", "guest's_Bader_charge_e": -0.4, "cell's_moment_μB": 0, "highest_filled_level": {"over_the_film's_valence_edge_eV": 0.35, "share_on_the_guest": 0.64}, "lowest_empty_level": {"over_the_film's_valence_edge_eV": 1.53, "share_on_the_guest": 0.47}, "atoms_within_3.6_Å_of_the_guest_xyz": "N 1.75 0.55 -0.35; N -1.07 -1.66 0.22; Si -0.15 0.42 2.23; Si -1.38 1.79 0.40; O 0.71 -1.12 -1.96; N -1.80 0.87 1.81; Si 1.43 1.24 -1.93; Si -0.04 -2.41 1.37; N 0.42 -1.26 2.62; Si -1.69 -2.20 -1.26; Si 2.73 1.14 0.94; Si 1.12 -2.54 -1.39; N 1.25 -2.87 0.29; O 1.02 2.75 -1.43; O -0.52 3.14 0.73; N 0.29 0.99 -3.19; N -1.87 -1.21 -2.66; Si 0.93 3.40 0.03; O -2.66 2.34 -0.46"}}}, "+1": {"mean_from_its_crystal_eV": {"r²SCAN": 4.82, "r²SCAN+rVV10": 4.77, "PBEsol": 4.89}, "mean_from_the_free_atom_eV": {"r²SCAN": -3.26, "r²SCAN+rVV10": -3.79, "PBEsol": -4.57, "HSE06": -2.9, "DD-PBE0": -2.85}, "r²SCAN_lowest_sites": {"cell 1": {"from_its_crystal_eV": 5.2, "charge_correction_in_that_eV": 0.25, "film's_bonds_changed": "none", "neighbours_Å": "N 2.17, N 2.17, N 2.25, Si 2.40, O 2.46", "guest's_Bader_charge_e": 0.36, "cell's_moment_μB": 1.0, "guest's_Hirshfeld_moment_μB": 0.83, "highest_filled_level": {"over_the_film's_valence_edge_eV": 0.23, "share_on_the_guest": 0.7}, "lowest_empty_level": {"over_the_film's_valence_edge_eV": 2.0, "share_on_the_guest": 0.71}, "atoms_within_3.6_Å_of_the_guest_xyz": "N -1.83 -0.49 -1.05; N 1.21 1.77 -0.34; N 1.57 0.13 1.61; Si 0.44 1.23 -2.01; O -0.88 -2.22 0.60; O -0.85 0.65 2.57; Si 2.59 1.08 0.45; N 0.46 -1.78 -2.21; Si -1.01 -0.99 -2.62; Si 0.66 1.18 2.67; Si -2.27 -2.04 -0.30; Si -2.88 0.93 -0.56; O 1.86 0.63 -2.66; N -0.66 0.53 -3.22; N -2.50 2.11 0.73; Si 2.03 -1.43 2.43; Si -0.96 -2.54 2.26; Si 0.66 3.46 -0.68; Si 1.92 -0.97 -2.88"}, "cell 2": {"from_its_crystal_eV": 5.14, "charge_correction_in_that_eV": 0.25, "film's_bonds_changed": {"broken": {"Si–N": 1}}, "neighbours_Å": "N 2.02, Si 2.29, N 2.29, O 2.41, O 2.54", "guest's_Bader_charge_e": 0.34, "cell's_moment_μB": 3.0, "guest's_Hirshfeld_moment_μB": 2.31, "highest_filled_level": {"over_the_film's_valence_edge_eV": -0.27, "share_on_the_guest": 0.64}, "lowest_empty_level": {"over_the_film's_valence_edge_eV": 0.97, "share_on_the_guest": 0.73}, "atoms_within_3.6_Å_of_the_guest_xyz": "N 1.13 -1.37 0.97; Si 2.03 0.47 -0.94; N -1.20 0.95 -1.70; O -0.92 -1.79 -1.33; O -1.38 1.07 1.85; Si 0.03 -2.16 1.97; Si -1.74 -0.69 -2.26; N 1.53 0.70 -2.60; N 2.45 1.89 -0.01; O -1.29 -1.36 2.54; O 0.37 3.01 0.98; Si 0.12 1.75 -2.67; N 3.18 -0.79 -0.68; Si 2.67 -2.02 0.43; Si -0.87 2.66 1.93; Si -1.59 -3.04 -0.50; Si 1.32 3.22 -0.32; Si -2.99 1.26 -1.42; N -0.78 -3.32 0.97; Si -1.90 0.03 3.05"}, "cell 3": {"from_its_crystal_eV": 4.13, "charge_correction_in_that_eV": 0.18, "film's_bonds_changed": {"broken": {"Si–N": 4, "Si–O": 2}, "made": {"Si–N": 3, "Si–O": 1}}, "neighbours_Å": "N 1.84, N 1.95, O 2.26, Si 2.33, Si 2.37", "guest's_Bader_charge_e": 0.04, "cell's_moment_μB": 1.0, "guest's_Hirshfeld_moment_μB": 0.75, "highest_filled_level": {"over_the_film's_valence_edge_eV": -1.26, "share_on_the_guest": 0.52}, "lowest_empty_level": {"over_the_film's_valence_edge_eV": 0.03, "share_on_the_guest": 0.62}, "atoms_within_3.6_Å_of_the_guest_xyz": "N 1.72 0.61 -0.24; N -1.03 -1.63 0.26; O 0.79 -1.08 -1.82; Si -1.33 1.85 0.47; Si -0.07 0.45 2.33; N -1.71 0.88 1.85; Si 1.47 1.28 -1.90; Si 0.01 -2.40 1.42; N 0.48 -1.22 2.64; Si -1.63 -2.21 -1.23; Si 1.19 -2.54 -1.32; N 1.31 -2.85 0.36; Si 2.80 1.19 1.01; O 1.08 2.77 -1.37; O -0.44 3.16 0.80; N 0.33 1.00 -3.13; N -1.80 -1.18 -2.61; O -2.59 2.36 -0.41; Si 1.01 3.44 0.09"}}}, "+2": {"mean_from_its_crystal_eV": {"r²SCAN": 6.24, "r²SCAN+rVV10": 6.13, "PBEsol": 5.69}, "mean_from_the_free_atom_eV": {"r²SCAN": -1.84, "r²SCAN+rVV10": -2.43, "PBEsol": -3.77, "HSE06": -1.79, "DD-PBE0": -1.73}, "r²SCAN_lowest_sites": {"cell 1": {"from_its_crystal_eV": 6.55, "charge_correction_in_that_eV": 0.96, "film's_bonds_changed": {"broken": {"Si–N": 1, "Si–O": 1}, "made": {"Si–O": 2}}, "neighbours_Å": "N 2.14, N 2.18, N 2.20, O 2.27, N 2.28, Si 2.48", "guest's_Bader_charge_e": 0.75, "cell's_moment_μB": 0, "highest_filled_level": {"over_the_film's_valence_edge_eV": -0.54, "share_on_the_guest": 0.67}, "lowest_empty_level": {"over_the_film's_valence_edge_eV": 1.29, "share_on_the_guest": 0.58}, "atoms_within_3.6_Å_of_the_guest_xyz": "N -1.92 -0.17 -0.93; N 0.06 -1.52 -1.56; N 1.10 1.88 -0.28; O -0.93 -1.94 0.71; N 1.53 0.32 1.66; Si 0.49 1.40 -1.99; Si -1.10 -0.72 -2.48; Si 2.53 1.31 0.51; O -0.88 0.87 2.62; Si -2.28 -1.80 -0.28; Si 0.62 1.40 2.76; O 1.91 0.78 -2.53; Si -3.01 1.19 -0.46; N -0.64 0.73 -3.15; Si 1.35 -2.65 -1.52; Si 1.98 -1.19 2.49; Si -1.00 -2.30 2.36; N 2.74 -1.66 -1.41; N -2.58 2.34 0.82"}, "cell 2": {"from_its_crystal_eV": 5.94, "charge_correction_in_that_eV": 1.07, "film's_bonds_changed": "none", "neighbours_Å": "N 2.06, N 2.14, N 2.14, N 2.16, N 2.16, O 2.28, Si 2.45, Si 2.53", "guest's_Bader_charge_e": 0.72, "cell's_moment_μB": 0, "highest_filled_level": {"over_the_film's_valence_edge_eV": -0.87, "share_on_the_guest": 0.44}, "lowest_empty_level": {"over_the_film's_valence_edge_eV": 2.12, "share_on_the_guest": 0.54}, "atoms_within_3.6_Å_of_the_guest_xyz": "N -0.06 -1.97 0.59; N 1.76 -0.25 1.19; N 0.86 1.96 0.00; N -1.20 1.18 -1.35; N -0.53 1.27 1.67; O 0.32 -0.95 -2.05; Si -2.00 -1.36 0.38; Si 1.29 1.45 1.60; Si -1.05 2.29 0.26; Si -0.13 0.59 -2.57; Si 0.82 -1.53 2.02; O -3.20 -0.33 -0.14; Si -2.92 1.04 -0.98; N -0.35 -0.91 3.16; N 1.41 1.45 -2.62; Si 1.63 2.57 -1.38; Si -1.22 0.64 3.14; Si -0.61 -3.40 -0.12; N -2.05 -2.73 -0.76; O -2.73 2.22 0.15; Si 3.48 -0.39 0.53"}, "cell 3": {"from_its_crystal_eV": 6.23, "charge_correction_in_that_eV": 0.85, "film's_bonds_changed": {"broken": {"Si–N": 5}, "made": {"Si–N": 4}}, "neighbours_Å": "N 1.93, N 1.97, N 2.01, Si 2.23, O 2.24", "guest's_Bader_charge_e": 0.59, "cell's_moment_μB": 0, "highest_filled_level": {"over_the_film's_valence_edge_eV": -1.14, "share_on_the_guest": 0.5}, "lowest_empty_level": {"over_the_film's_valence_edge_eV": 0.27, "share_on_the_guest": 0.5}, "atoms_within_3.6_Å_of_the_guest_xyz": "N -0.53 -1.85 -0.06; N 1.87 0.24 -0.57; N -1.44 0.89 1.09; Si 0.80 0.01 2.07; O 0.11 2.11 -0.74; Si -1.25 2.35 0.28; Si 0.44 -2.74 1.09; Si 1.91 0.20 -2.30; N 0.94 -1.70 2.38; Si -1.25 -2.45 -1.54; Si 3.02 0.84 0.55; O 1.72 -1.45 -2.40; Si 1.03 3.22 0.15; N 0.62 0.60 -3.35; N 2.43 2.46 0.85; N 0.73 1.31 3.23; N 2.74 0.11 2.29"}}}, "+3": {"mean_from_its_crystal_eV": {"r²SCAN": 8.93, "r²SCAN+rVV10": 8.79, "PBEsol": 8.31}, "mean_from_the_free_atom_eV": {"r²SCAN": 0.85, "r²SCAN+rVV10": 0.23, "PBEsol": -1.16, "HSE06": 0.83, "DD-PBE0": 0.87}, "r²SCAN_lowest_sites": {"cell 1": {"from_its_crystal_eV": 9.05, "charge_correction_in_that_eV": 2.09, "film's_bonds_changed": {"broken": {"Si–N": 2, "Si–O": 1}, "made": {"Si–O": 2}}, "neighbours_Å": "N 1.98, N 2.08, N 2.15, O 2.20, N 2.25", "guest's_Bader_charge_e": 1.23, "cell's_moment_μB": 1.0, "guest's_Hirshfeld_moment_μB": 0.75, "highest_filled_level": {"over_the_film's_valence_edge_eV": -1.29, "share_on_the_guest": 0.65}, "lowest_empty_level": {"over_the_film's_valence_edge_eV": 0.25, "share_on_the_guest": 0.64}, "atoms_within_3.6_Å_of_the_guest_xyz": "N 0.97 1.64 -0.56; N 0.07 -1.25 -1.67; N -1.91 0.03 -0.98; O -1.00 -1.87 0.57; N 1.51 0.56 1.57; Si -1.11 -0.43 -2.55; Si -2.34 -1.61 -0.40; O -0.91 1.13 2.48; Si 2.47 1.49 0.32; Si 0.59 1.79 -2.24; Si 0.59 1.66 2.62; Si 1.40 -2.33 -1.68; Si 1.96 -0.96 2.36; Si -1.02 -2.09 2.24; Si -3.03 1.41 -0.56; N -0.65 1.05 -3.18; N 2.75 -1.29 -1.58; O 1.36 -3.15 -0.27; N 0.67 -2.01 2.71"}, "cell 2": {"from_its_crystal_eV": 8.61, "charge_correction_in_that_eV": 2.38, "film's_bonds_changed": "none", "neighbours_Å": "N 2.04, N 2.10, N 2.12, N 2.13, O 2.18, N 2.19, Si 2.58", "guest's_Bader_charge_e": 1.16, "cell's_moment_μB": 1.0, "guest's_Hirshfeld_moment_μB": 0.58, "highest_filled_level": {"over_the_film's_valence_edge_eV": -1.92, "share_on_the_guest": 0.3}, "lowest_empty_level": {"over_the_film's_valence_edge_eV": -0.81, "share_on_the_guest": 0.5}, "atoms_within_3.6_Å_of_the_guest_xyz": "N -0.21 -1.91 0.68; N -1.19 1.18 -1.26; N 0.85 1.94 0.11; N 1.68 -0.25 1.28; O 0.25 -0.93 -1.95; N -0.59 1.23 1.72; Si 1.25 1.46 1.71; Si -1.08 2.32 0.38; Si -0.16 0.62 -2.52; Si -2.12 -1.51 0.55; Si 0.74 -1.52 2.14; O -3.11 -0.34 -0.01; Si -2.92 1.03 -0.88; N 1.38 1.46 -2.55; Si 1.61 2.57 -1.29; N -0.44 -0.92 3.25; Si -0.63 -3.42 -0.06; Si 3.43 -0.39 0.63; Si -1.30 0.63 3.22; O -2.75 2.23 0.23; N -2.11 -2.78 -0.66"}, "cell 3": {"from_its_crystal_eV": 9.14, "charge_correction_in_that_eV": 2.04, "film's_bonds_changed": {"broken": {"Si–N": 5}, "made": {"Si–N": 4}}, "neighbours_Å": "N 1.92, N 1.94, N 1.95, O 2.21, Si 2.29", "guest's_Bader_charge_e": 0.89, "cell's_moment_μB": 1.0, "guest's_Hirshfeld_moment_μB": 0.57, "highest_filled_level": {"over_the_film's_valence_edge_eV": -2.72, "share_on_the_guest": 0.26}, "lowest_empty_level": {"over_the_film's_valence_edge_eV": -1.57, "share_on_the_guest": 0.5}, "atoms_within_3.6_Å_of_the_guest_xyz": "N -0.49 -1.85 -0.07; N 1.85 0.20 -0.55; N -1.40 0.86 1.05; O 0.12 2.10 -0.70; Si 0.86 -0.01 2.12; Si -1.23 2.39 0.29; Si 1.93 0.15 -2.31; Si 0.46 -2.79 1.08; N 0.97 -1.72 2.34; Si -1.22 -2.49 -1.56; Si 3.05 0.81 0.56; O 1.74 -1.49 -2.38; Si 1.07 3.22 0.17; N 0.64 0.55 -3.34; N 2.45 2.42 0.85; N 0.76 1.29 3.24; N 2.76 0.08 2.28"}}}}, "doubts": ["Some of these results are doubtful; see the notes after them."], "notes_on_the_results": {"doubts": ["No lower charge than the stablest was tried.", "At charge −1 in cell 2, the guest binds to or undoes a flaw of the cell's own (O with 3 bonds), which may hold some of the charge, and may be rarer in a real film.", "At charge −1 in cell 3, the guest binds to or undoes a flaw of the cell's own (N with 2 bonds), which may hold some of the charge, and may be rarer in a real film.", "At charge 0 in cell 3, the guest binds to or undoes a flaw of the cell's own (N with 2 bonds), which may hold some of the charge, and may be rarer in a real film.", "At charge 0, the cells' sites rank quite differently in PBEsol than in r²SCAN, so the mean there is probably too high, and its levels unsure.", "At charge +1 in cell 3, the guest binds to or undoes a flaw of the cell's own (N with 2 bonds), which may hold some of the charge, and may be rarer in a real film.", "At charge +1, the cells' sites rank quite differently in PBEsol than in r²SCAN, so the mean there is probably too high, and its levels unsure.", "At charge +2 in cell 3, the guest binds to or undoes a flaw of the cell's own (N with 2 bonds), which may hold some of the charge, and may be rarer in a real film.", "At charge +3 in cell 3, the guest binds to or undoes a flaw of the cell's own (N with 2 bonds), which may hold some of the charge, and may be rarer in a real film."]}, "run_times": ["the guest's starting places, by geometry alone, 3 runs: 12 to 14 s each on 4 vCPUs (AMD EPYC 9755).", "relaxations with a learned potential, and not DFT, 30 runs (111 atoms): 5 to 23 s each on one shared H100.", "relaxations at each charge, in r²SCAN at the searches' cutoff, in our DFT code, 3 runs (111 atoms): 253 to 280 s each on one H100.", "single points in r²SCAN, then r²SCAN+rVV10, then PBEsol, with the search for lower states, in our DFT code, 18 runs (110 to 111 atoms): 54 to 920 s each on 8 vCPUs (AMD EPYC, AMD EPYC 9755).", "single points in HSE06, then DD-PBE0, with the search for lower states, in our DFT code, 3 runs (110 atoms): 12 to 15 s each on one H200.", "relaxations of the film with the guest taken out, in r²SCAN at the searches' cutoff, in our DFT code, 3 runs (110 atoms): 349 to 523 s each on 4 vCPUs (AMD EPYC 9755).", "single points in r²SCAN, with the search for lower states, in our DFT code, 2 runs (110 atoms): 77 to 184 s each on 8 vCPUs (AMD EPYC 9755).", "single points in HSE06, then DD-PBE0, with the search for lower states, in our DFT code, 15 runs (111 atoms): 25 to 79 s each on one H100.", "the free atom in r²SCAN, in our DFT code (1 atoms): 30 s on 8 vCPUs (AMD EPYC).", "the free atom in r²SCAN+rVV10, in our DFT code (1 atoms): 38 s on 8 vCPUs (AMD EPYC).", "the free atom in PBEsol, in our DFT code (1 atoms): 22 s on 8 vCPUs (AMD EPYC).", "the free atom in HSE06, in our DFT code (1 atoms): 49 s on 8 vCPUs (AMD EPYC).", "the free atom in DD-PBE0, in our DFT code (1 atoms): 84 s on 8 vCPUs (AMD EPYC 9755).", "the guest's own crystal, relaxed in r²SCAN, in our DFT code (2 atoms): 19 s on 8 vCPUs (AMD EPYC).", "the guest's own crystal, relaxed in r²SCAN+rVV10, in our DFT code (2 atoms): 22 s on 8 vCPUs (AMD EPYC).", "the guest's own crystal, relaxed in PBEsol, in our DFT code (2 atoms): 13 s on 8 vCPUs (AMD EPYC)."]}